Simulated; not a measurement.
{"formula": "YCu4Au", "space_group": "F-43m", "property": "surface energy and work function", "of": {"face": "(1 0 0)", "termination": "half a plane of Au, with 2 Cu at 0.89 Å beneath it as cut"}, "method": {"name": "r²SCAN on a slab", "program": "dft", "known_error": "In our r²SCAN tests, work functions were 0.2 eV too low on average and up to 0.7 (37 faces of 16 crystals), and five elements' mean surface energies within 21% of measurement; compounds' are untested."}, "notes": ["The surface stress is rough: in our test on one face of a metal, it went from 0.8 to 1.9 N/m with the mesh and the thickness.", "The cut leaves half of one plane on each side, and a face that ends in a whole plane can have very different values.", "The cut breaks 24.0 Cu–Au (2.93 Å), 16.0 Cu–Cu (2.52 Å), 16.0 Y–Cu (2.93 Å) and 8.0 Y–Au (3.06 Å) bonds per nm², for the two new faces together.", "The slab is bare and stoichiometric. A learned potential (PET-OMat) chose its cut and starting positions, from which r²SCAN relaxed it. A reconstruction may have been missed, and no other thickness was tried.", "The values leave out spin–orbit coupling."], "structure": {"cell": {"a": 7.068}, "sites": [["Y", "4a", 0, 0, 0], ["Cu", "16e", 0.624, 0.624, 0.624], ["Au", "4c", 0.25, 0.25, 0.25]], "relaxed_in": "r²SCAN", "starting_structure": "a calculated one from the Open Quantum Materials Database", "slab": {"atoms": 48, "thickness_A": 14.1, "surface_cell": {"a": 7.07, "b": 7.07, "gamma": 90.0}}}, "values": {"surface_energy_J_per_m2": 1.53, "work_function_eV": 4.44, "tensile_surface_stress_averaged_over_directions_N_per_m": 0.8, "outer_atoms_move_out_from_slab_middle_A": {"Au": -0.34}}, "ground_state": {"method": "r²SCAN", "program": "dft", "energy_above_hull_meV_per_atom": 0, "magnetic_order": "none"}, "notes_on_the_results": {"notes": ["Another cut of this face gives 1.63 J/m², as the mean of its two sides.", "Another cut of this face gives 1.56 J/m², as the mean of its two sides."]}, "run_times": {"this_property": ["The learned potential PET-OMat, first guess at the structure, which DFT may not use (6 atoms): 10 s on 4 vCPUs (Intel Xeon).", "The learned potential PET-OMat, screening and relaxations of candidate slabs, 3 runs (at most 112 atoms): from 58 s (1 face) to 3.0 min (7 faces) on 16 vCPUs (AMD EPYC), summing to 5.0 min.", "r²SCAN relaxation in a fixed cell, 7 runs (cell with vacuum): from 14 s (24 atoms, 64 k-points, 4 steps) to 98 s (48 atoms, 32 k-points, 4 steps) on 16 vCPUs, summing to 5.2 min.", "r²SCAN single point, 9 runs: from 13 s (24 atoms, 121 k-points, cell with vacuum) to 1.7 min (48 atoms, 64 k-points, cell with vacuum) on 16 vCPUs, summing to 8.2 min.", "r²SCAN single point, 3 runs (6 atoms): from 49 s (1,936 k-points) to 1.7 min (2,288 k-points) on 4 vCPUs (AMD EPYC), summing to 3.4 min.", "Together these used 5.1 vCPU-hours.", "These runs were for 7 cuts of its faces together."]}}